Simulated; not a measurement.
{"step": "CH3CC* + O* → CH2CC* + OH*", "face": "Ni(111)", "about": "Part of a network of reactions for the thermal atomic layer deposition of Ni on itself. The slab was cut from the crystal at rev-vdW-DF2's lattice (a = 3.497 Å), and is 6.1 Å thick, with its lowest 50% of atoms held. It's a magnet in rev-vdW-DF2, with up to 0.7 μB on an atom, and the learned potentials that proposed its structures take no spin. In rev-vdW-DF2's tests of this slab with Cl, CO and an adatom, a finer k-mesh than the energies' moved an energy of adsorption by up to 0.01 eV (0.8%), a wider cell (where the site was the same) by 0.007 eV (0.4%), and more held layers by 0.01 eV (0.6%), where the percentages are of those energies' mean size. r²SCAN+rVV10 makes the clean slab a stronger magnet than rev-vdW-DF2 does (0.81 μB an atom against 0.65), and can stand apart on it: counted from CH₄ and H₂, it puts a C atom 0.48 eV higher, against at most 0.13 on the pure metals without spin.", "method": "Plane-wave PAW DFT in our DFT code. rev-vdW-DF2 made the structures and vibrations, from starts that learned potentials proposed, and r²SCAN+rVV10, optB88-vdW and RPBE are single points on those structures. optB88-vdW is close kin to rev-vdW-DF2, so their agreement shows little, and RPBE has no dispersion, so it binds large fragments too weakly. A star marks what is adsorbed. Each fragment is alone in its cell on a clean face, where a film that grows is crowded and rough. Energies are electronic, with no zero-point energy unless they say so. The slab is Ni64, with its lowest 32 atoms held, in a cell of 0.85 nm² by 22.5 Å, with a dipole correction. Its k-mesh is 2×2 shifted for structures and 3×3 shifted for energies, which are extrapolated from a Gaussian smearing of 0.2 eV. Each energy had a search for lower electronic states. rev-vdW-DF2's also tested for a magnet, and the other methods have spin only where it found one. Wavenumbers are with the slab held still, so by the reduced mass the stretch of a bond to one of its atoms is too low, by up to about half where that atom is much the lighter. Reactants and products are each at their lowest found, and apart, from runs that aren't among those timed here. Atoms count as bonded within 1.22 times the sum of their covalent radii plus 0.1 Å, and hollows of different stacking aren't told apart.", "search": "The learned potential PET-MAD began 18 scans and 40 guesses with the bonds half made, and refined the lowest, which it also tried at 24 other places. Another learned potential climbed from 32 copies of the lowest tops. DFT tried 4 of the lowest paths, and a lower one may exist. Moves between sites and conformers are taken to be faster than the step. One calculator jumped between all these structures, which is the likely cause of any warning on its trajectory's energy.", "known_errors": ["Against 15 barriers of small molecules on Ru, Rh, Ir and NiAl, derived from measurements (three are those of functionals that match molecular beams, one of them RPBE), the mean absolute error was 0.41 eV (46% of the mean size) in rev-vdW-DF2, 0.50 (55%) in r²SCAN+rVV10, 0.35 (39%) in optB88-vdW and 0.16 (18%) in RPBE. On average rev-vdW-DF2 put the 7 from the gas 0.56 eV (77%) too low, the 5 splittings on the surface 0.29 eV (31%) too low and the 3 recombinations 0.28 eV (22%) too high. In rev-vdW-DF2, 29 differences between them of over 0.2 eV (0.87 on average) were 58% off, and 86% had the right sign. So rev-vdW-DF2 missed our pass mark (0.2 eV and 25%, with differences under 50% off and 85% right in sign). RPBE met it. Trends between faces are barely tested. No measured case had a halogen, a precursor or a large ligand, or was on Mo or a silicide.", "A random 162 steps were searched again on PET-MAD alone, about three times as hard and from another seed. In rev-vdW-DF2 its top was over 0.1 eV lower (about 14% of a typical barrier) in 24, and that much higher in 11. Only 10 of the lower ones were converged saddles that lead to the products, and those were at most 0.5 eV lower.", "As a test of the program alone, VASP made r²SCAN+rVV10 single points on the same structures for 1099 steps of smaller fragments without spin. Its barriers differed from our DFT code's by a mean 0.004 eV (0.6% of their mean size), and by at most 0.03."], "outcome": "The top is a saddle that was converged on DFT's forces, with a negative curvature along its mode. DFT relaxations from its two sides gave the structures before and after it. Those could stop at 0.05 eV/Å, so either may be a shelf and no true minimum.", "top_above_the_reactants_eV": {"rev-vdW-DF2": 1.24, "r²SCAN+rVV10": 1.16, "optB88-vdW": 1.24, "RPBE": 1.3, "range": "0.14 eV, 11% of their mean size (0.08 eV without RPBE)"}, "reaction_energy_eV": {"rev-vdW-DF2": 0.41, "r²SCAN+rVV10": 0.16, "optB88-vdW": 0.43, "RPBE": 0.56, "range": "0.40 eV, 103% of their mean size (0.27 eV without RPBE)", "signs": "agree"}, "rates": {"about": "By transition-state theory, at kT/h over the highest in free energy of the top and the two sides, with no tunnelling, diffusion or count of equivalent paths. Where two fragments meet, a constant is per site, and is to be multiplied by both coverages. The adsorbate's atoms vibrate harmonically on a rigid slab, with imaginary modes and those under 50 cm⁻¹ raised to that, which understates the entropy of what is loosely bound.", "°C": [200, 300, 400], "forward": {"rev-vdW-DF2_zero_point_change_to_the_top_eV": -0.16, "rev-vdW-DF2_prefactor_over_the_top_at_300_°C_per_s": "2.6e+12", "log10_rate_constant_per_s": {"rev-vdW-DF2": [0.8, 2.9, 4.3], "r²SCAN+rVV10": [1.7, 3.6, 5.0], "optB88-vdW": [0.8, 2.9, 4.4], "RPBE": [0.2, 2.3, 3.9], "range": [1.5, 1.3, 1.1], "range_without_RPBE": [0.9, 0.7, 0.7]}}, "backward": {"rev-vdW-DF2_zero_point_change_to_the_top_eV": -0.11, "rev-vdW-DF2_prefactor_over_the_top_at_300_°C_per_s": "3.6e+12", "log10_rate_constant_per_s": {"rev-vdW-DF2": [4.9, 6.2, 7.2], "r²SCAN+rVV10": [3.2, 4.8, 5.9], "optB88-vdW": [5.1, 6.4, 7.3], "RPBE": [5.8, 7.0, 7.8], "range": [2.6, 2.2, 1.9], "range_without_RPBE": [1.9, 1.6, 1.4]}}}, "in_rev-vdW-DF2": {"apart": {"CH3CC*": "C to 3 Ni (×2)", "O*": "O to 3 Ni", "CH2CC*": "C to 3 Ni (×2); C to 1 Ni", "OH*": "O to 3 Ni"}, "along_the_path": {"before": {"eV_against_the_top_on_the_structures_mesh": -1.07, "parting_C3–H5_Å": 1.1, "forming_H5–O7_Å": 2.65, "bonded": "C to 3 Ni (×2); O to 3 Ni"}, "top": {"eV_against_the_top_on_the_structures_mesh": 0.0, "parting_C3–H5_Å": 1.49, "forming_H5–O7_Å": 1.17, "bonded": "C to 3 Ni; C to 1 Ni; O to 3 Ni"}, "after": {"eV_against_the_top_on_the_structures_mesh": -0.36, "parting_C3–H5_Å": 3.72, "forming_H5–O7_Å": 0.97, "bonded": "C to 3 Ni; C to 1 Ni; O to 3 Ni"}}, "at_the_top": {"bonds_to_the_slab_Å": {"C1–Ni(s)": [1.82, 1.9, 1.96], "C2–Ni(s)": [2.01], "O7–Ni(s)": [1.89, 1.93, 1.95]}, "own_bonds_Å": {"C1–C2": 1.34, "C2–C3": 1.39, "C3–H4": 1.09, "C3–H6": 1.1, "H5–O7": 1.17}, "bader_charge_e": -1.2, "bader_charges_e": {"C1": -0.41, "C2": -0.26, "C3": -0.1, "H4": 0.06, "H5": 0.45, "H6": 0.05, "O7": -1.0}, "work_function_eV": {"clean": 5.33, "with_it": 4.93}, "d_band_centre_of_the_bonded_atoms_when_clean_eV": -1.46, "moment_of_the_cell_μB": {"clean": 41.45, "with_it": 40.46}, "largest_move_of_a_slab_atom_Å": 0.15, "wavenumbers_cm-1": "1283i 149 186 283 299 323 360 376 413 507 549 582 890 1009 1028 1150 1246 1394 1631 2995 3081", "structure_Å": "C1 0.00 0.00 1.25; C2 -0.41 -1.12 1.86; C3 -0.24 -2.04 2.89; H4 -1.03 -2.78 3.06; H5 0.68 -2.97 2.17; H6 0.28 -1.69 3.79; O7 1.17 -3.57 1.30; Ni(s) -1.38 -0.83 0.12; Ni(s) -0.07 1.41 0.10; Ni(s) 1.23 -0.74 0.00; Ni(s) 1.15 -5.09 0.11; Ni(s) -0.12 -2.94 -0.02; Ni(s) 2.44 -2.88 0.09"}}, "run_times": ["a search for a fragment's poses with the learned potential PET-MAD (70 atoms): 386 s on 16 vCPUs (AMD EPYC).", "a search for a step's saddles with the learned potential PET-MAD (71 atoms): 1,005 s on 16 vCPUs (Intel Xeon).", "rev-vdW-DF2 search for a saddle and its ends in our DFT code, with the learned potential PET-MAD choosing the steps, 2 runs (71 atoms): 1,139 to 1,717 s each on 16 vCPUs (Intel Xeon).", "rev-vdW-DF2 relaxation of a slab in our DFT code (64 atoms): 78 s on 16 vCPUs (AMD EPYC).", "rev-vdW-DF2 single point on a slab in our DFT code, with a search for lower electronic states, 3 runs (64 to 71 atoms): 145 to 170 s each on 16 vCPUs (AMD EPYC, Intel Xeon).", "r²SCAN+rVV10 single point on a slab in our DFT code, with a search for lower electronic states, 2 runs (64 to 71 atoms): 550 to 764 s each on 16 vCPUs (Intel Xeon).", "optB88-vdW single point on a slab in our DFT code, with a search for lower electronic states, 2 runs (64 to 71 atoms): 158 to 436 s each on 16 vCPUs (AMD EPYC, Intel Xeon).", "RPBE single point on a slab in our DFT code, with a search for lower electronic states, 2 runs (64 to 71 atoms): 174 to 316 s each on 16 vCPUs (AMD EPYC, Intel Xeon).", "searches for saddles and their ends with a learned potential, and not DFT (71 atoms): 14 s on one shared H100.", "rev-vdW-DF2 force constants of an adsorbate by finite differences in our DFT code, 2 runs (71 atoms): 818 to 981 s each on 16 vCPUs (AMD EPYC, Intel Xeon)."]}